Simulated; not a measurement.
{"formula": "InGeF5", "space_group": "C2/m", "property": "spin–orbit splittings at the band edges", "method": {"name": "r²SCAN with spin–orbit coupling", "program": "dft", "known_error": "In our tests on 11 semiconductors with no atom heavier than tellurium, r²SCAN's split-off energies were typically 5% under the measured ones (in Carrier and Wei, arXiv:cond-mat/0403409), while its gaps are usually too narrow, and its spin splittings have had only one test against measurement (Sakano et al., arXiv:1205.3005)."}, "notes": ["The bands, and so the gap, were made self-consistent with spin–orbit coupling, with no atom moved.", "The crystal has an inversion, which with time reversal keeps every level twofold, so no band's spins are split.", "Coordinates of k are in the reciprocal axes of the conventional cell.", "The remaining notes are on the crystal's structure and ground state.", "The gap of a halide in r²SCAN+rVV10 is typically 25 to 35% too narrow, by our tests."], "caution": "The crystal's structure or ground state is in some doubt; see the notes after the results.", "structure": {"cell": {"a": 9.576, "b": 4.085, "c": 6.593, "beta": 124.91}, "sites": [["In", "2a", 0, 0, 0], ["Ge", "2d", 0, 0.5, 0.5], ["F", "2b", 0, 0.5, 0], ["F", "4i", 0.0513, 0, 0.3531], ["F", "4i", 0.2605, 0, 0.1714]], "relaxed_in": "r²SCAN+rVV10", "starting_structure": "a calculated one from the Alexandria database"}, "values": {"r²SCAN_gap_without_the_coupling_eV": 3.04, "r²SCAN_gap_with_the_coupling_eV": 3.04, "valence_top_at": "zone-boundary point k = (0.5, 0.5, −0.5)", "conduction_bottom_at": "zone-boundary point k = (0, 0, 0.5)", "valence_spin_splitting_meV": 0, "valence_spin_splitting_coefficient_α_eV_Å": 0, "conduction_spin_splitting_meV": 0, "conduction_spin_splitting_coefficient_α_eV_Å": 0}, "ground_state": {"method": "r²SCAN+rVV10", "program": "dft", "energy_above_hull_meV_per_atom": 158, "magnetic_order": "none"}, "notes_on_the_results": {"notes": ["Without the coupling, neither edge is a threefold level that lies clear of the other bands, so no split-off energy is given.", "The remaining notes are on the crystal's structure and ground state.", "The crystal's relaxation moved far from the starting structure."]}, "run_times": {"this_property": ["r²SCAN single point, 2 runs (7 atoms): 5 s (100 k-points) and 10 s (384 k-points) on 4 vCPUs (AMD EPYC).", "r²SCAN single point with band energies, 3 runs (7 atoms, 100 k-points): from 6 s (bands at 25 k-points) to 11 s (bands at 178 k-points) on 4 vCPUs (Intel Xeon), summing to 24 s.", "r²SCAN+SOC single point with band energies (7 atoms, 100 k-points, with a search for the band edges over many further k-points): 8 s on 16 vCPUs (AMD EPYC).", "Together these used 4.7 vCPU-minutes."]}}